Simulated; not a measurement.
{"formula": "C4H14Cl2N2OV", "space_group": "C2/c", "property": "refractive index and optical absorption", "method": {"name": "r²SCAN+rVV10 by independent particles, moved to HSE06's gap, without excitons, local fields, phonons or spin–orbit coupling", "program": "dft", "known_error": "We have no test on magnets, and in our tests on 54 other crystals with direct gaps over 1.2 eV, it missed the refractive index measured below the gap by 3% on average."}, "notes": ["In a magnet one shift for all transitions is crude, and those within an ion's own shell, which colour many such crystals, are missing.", "The onsets share the error of HSE06's gap. In our tests on seven magnetic oxides of Ti or V, HSE06's gap was 0.9 to 2.2 eV wider than the measured one.", "Coordinates of k are in the reciprocal axes of the conventional cell.", "The remaining notes are on the crystal's structure and ground state.", "Without a U, the gap in r²SCAN+rVV10 of a compound with moments on an open d shell can be several times too narrow.", "r²SCAN+rVV10 can choose the wrong magnetic order, or give one to a crystal that really has none."], "caution": "Some of these results are doubtful; see the notes after them.", "values": {"refractive_index_at_long_wavelengths": 1.63, "electronic_permittivity": 2.65, "refractive_index_at_589_nm": 1.64, "refractive_index_at_589_nm_by_polarisation": {"at 26° from a": 1.61, "at 49° from c": 1.64, "along b": 1.68}, "birefringence_at_long_wavelengths": 0.069, "birefringence_at_589_nm": 0.072, "abbe_number": 52, "onset_of_direct_absorption_at_1_per_μm_eV": 6.61, "onset_above_band_gap_eV": 2.32, "onset_of_direct_absorption_at_10_per_μm_eV": 6.86, "direct_absorption_at_589_nm_per_μm": 0, "efficiency_of_an_ideal_solar_cell_0.5_μm_thick_by_direct_absorption_percent": 0.0}, "structure": {"cell": {"a": 16.529, "b": 9.438, "c": 6.486, "beta": 113}, "sites": [["N", "8f", 0.097, 0.2094, 0.1127], ["H", "8f", 0.0648, 0.4226, 0.0218], ["H", "8f", 0.0649, 0.1786, 0.9498], ["H", "8f", 0.1541, 0.0072, 0.1941], ["H", "8f", 0.1527, 0.3965, 0.2853], ["H", "8f", 0.1695, 0.3702, 0.0328], ["H", "8f", 0.2196, 0.1345, 0.1254], ["H", "8f", 0.2093, 0.144, 0.3871], ["V", "4e", 0, 0.172, 0.25], ["C", "8f", 0.1227, 0.359, 0.1131], ["C", "8f", 0.1749, 0.1175, 0.2107], ["O", "4e", 0, 0.0041, 0.25], ["Cl", "8f", 0.0973, 0.2656, 0.5818]], "relaxed_in": "r²SCAN+rVV10", "starting_structure": "a measured one from the Crystallography Open Database"}, "ground_state": {"method": "r²SCAN+rVV10", "program": "dft", "energy_above_hull_meV_per_atom": 117, "magnetic_order": "ferromagnetic", "kind_of_order_is_decided_in_this_method": false}, "notes_on_the_results": {"notes": ["Every transition is moved up by 2.08 eV, which makes the least direct gap 4.36 eV, as in HSE06. The band gap in HSE06 is 4.28 eV, and without phonons nothing is absorbed between the two.", "The transition across r²SCAN+rVV10's least direct gap, at a point near k = (0.43, 0, 0.4), is forbidden or nearly so: its Kane energy 2|p|²/m is under 0.01 eV. The first transition at that point whose mean Kane energy is 1 eV or more lies 2.91 eV higher.", "Direct absorption that is under 1 per μm, but can still matter in a thick piece, begins at the least direct gap of 4.36 eV.", "Some polarisation reaches 1 per μm at 4.40 eV, but from 5.07 to 5.90 eV none does, and only at 6.61 eV do they all. The first polarisation lies at 48° from c and the last at 4° from a, 69° apart. In between, the strongest absorption falls back to 0.00 per μm, at 5.36 eV.", "Up to 11 eV, the mean ε₂, smoothed by 0.1 eV, has peaks of 2.5 at 8.1 eV, 2.7 at 8.7 eV, 2.3 at 9.2 eV and 1.8 at 10.4 eV.", "A weaker band lies below the main absorption, and the onset at 1 per μm may be either's.", "The remaining notes are on the crystal's structure and ground state.", "Its volume ends 5% smaller than in the measured structure from which it began. The calculation leaves out thermal and zero-point expansion.", "The magnetic order is undecided, since the lowest states are too close to rank with confidence.", "The gap depends on the order: in r²SCAN+rVV10 and on the same k-points, another state, with opposed spins and no net moment, has a gap that is 0.12 eV wider."]}, "run_times": {"this_property": ["HSE06 single point with band energies (48 atoms, 30 k-points, bands at 6 k-points, spin-polarised): 41 s on 32 vCPUs (AMD EPYC).", "r²SCAN+rVV10 single point with independent-particle optics (48 atoms, 96 k-points, 199 bands, k·p interpolation between the k-points, spin-polarised): 83 s on 16 vCPUs (AMD EPYC).", "r²SCAN+rVV10 single point with independent-particle optics (48 atoms, 96 k-points, 1 k-point for the optics, 72 empty bands, spin-polarised): 78 s on 16 vCPUs (AMD EPYC).", "Together these used 65 vCPU-minutes."]}}